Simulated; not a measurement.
{"formula": "TlCuSbSe3", "space_group": "P2_1/m", "property": "Mössbauer parameters", "of": {"nucleus": "121Sb"}, "method": {"name": "r²SCAN+rVV10", "program": "dft", "known_error": "In our tests its isomer shifts missed 16 measured ones by 0.5 mm/s on average, and its quadrupole couplings missed 83 measured ones of various elements, three of them Sb's, by 10% in the median."}, "notes": ["The parameters are for atoms at rest. Velocities are for the γ ray of 37.13 keV. The coupling is eQVzz, for the ground level's tabulated quadrupole moment Q of −543 mb (Stone, IAEA, INDC(NDS)-0833, 2021).", "The isomer shift is against InSb, from the density at the nucleus by a straight line that is fitted to the measured shifts of 16 sites. In our tests that line put InSb itself at +0.47 mm/s, and not at zero. How well it ranks similar crystals hasn't been tested.", "Spin–orbit coupling is left out, which can move the gradients at and beside Tl and Sb. In our tests it moved some heavy elements' by next to nothing, and Bi's in Bi₂Se₃ by over half."], "structure": {"cell": {"a": 9.004, "b": 3.949, "c": 9.072, "beta": 107.05}, "sites": [["Tl", "2e", 0.1905, 0.25, 0.2326], ["Cu", "2e", 0.0716, 0.25, 0.5718], ["Sb", "2e", 0.669, 0.25, 0.1449], ["Se", "2e", 0.1127, 0.25, 0.8579], ["Se", "2e", 0.5448, 0.25, 0.823], ["Se", "2e", 0.7872, 0.25, 0.4693]], "relaxed_in": "r²SCAN+rVV10", "starting_structure": "a calculated one from the Alexandria database"}, "values": {"sites": {"Sb": {"isomer_shift_mm_per_s": -5.75, "quadrupole_coupling_mm_per_s": -0.33, "Vzz_1e21_V_per_m2": 0.76, "asymmetry": 0.53, "Vzz_axis": "at 47° to its shortest bond (to Se)"}}}, "ground_state": {"method": "r²SCAN+rVV10", "program": "dft", "energy_above_hull_meV_per_atom": 28, "magnetic_order": "none"}, "notes_on_the_results": {"notes": ["By Löwdin's projections, Sb's valence shell holds 1.84 s and 2.47 p electrons, of which the p orbital along the axis of Vzz holds 0.81 electrons, and the two across it 0.83 each on average. These counts move charge from anions to cations, so they compare only between sites with like neighbours, and to about 0.03 electron. In our tests an imbalance of under 0.2 electron followed the gradient poorly. In a few test crystals an s electron was worth about −19 mm/s of shift, and a p electron +1."]}, "run_times": {"this_property": ["r²SCAN+rVV10 single point with electric field gradients, 2 runs (12 atoms): 28 s (320 k-points) and 31 s (560 k-points) on 16 vCPUs (Intel Xeon).", "r²SCAN+rVV10 single point (12 atoms, 320 k-points): 36 s on 16 vCPUs (Intel Xeon).", "Together these used 25 vCPU-minutes."]}}